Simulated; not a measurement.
{"formula": "Pt2ZnIn2", "space_group": "P-3m1", "property": "relaxed structure and formation energy", "method": {"name": "r²SCAN", "program": "our DFT code", "known_error": "On alloys and other crystals with few anions or none in our tests, it missed measured formation enthalpies by 0.05 eV per atom and volumes by 1.5% on average. Its competing phases and elements may have used any of our builds. Put on one zero, their energies agreed within 0.13 meV per atom in nine of ten, but about one magnetic run in fifty ended in another state."}, "notes": ["A learned potential took the relaxation's first steps, and DFT finished it. No distortion of lower symmetry was looked for, except any that an order of spins or orbitals brings, so the crystal may be unstable against one.", "The values with spin–orbit coupling rest on a further run, with no atom moved. All the others leave it out. In our tests on six compounds, our DFT code and VASP differed by 0.01 eV per atom on average in the coupling's effect on the formation energy.", "The hull is built from a list of measured and predicted phases of these elements, in the same method. Most of those were relaxed by a learned potential and then loosely by DFT, which in a few left the potential's cell as it was.", "In our tests the cohesive energies of 22 transition metals missed by 0.4 eV per atom on average, and a compound carries its elements' errors in proportion.", "The states at the Fermi level are averaged over about 0.1 eV.", "The formation energy is relative to fcc Pt, hcp Zn and tetragonal In.", "Our list of phases has no other structure of this formula, so none was compared."], "structure": {"cell": {"a": 4.384, "c": 5.581}, "sites": [["Pt", "2d", "1/3", "2/3", 0.1542], ["Zn", "1a", 0, 0, 0], ["In", "2d", "1/3", "2/3", 0.6504]], "relaxed_in": "r²SCAN", "before_relaxation": {"source": "a calculated one from the Alexandria database", "space_group": "P-3m1", "cell": {"a": 4.446, "c": 5.594}, "sites": [["Pt", "2d", "1/3", "2/3", 0.1533], ["Zn", "1a", 0, 0, 0], ["In", "2d", "1/3", "2/3", 0.651]]}}, "values": {"formation_energy_eV_per_atom": -0.588, "energy_above_hull_meV_per_atom": 30, "cohesive_energy_eV_per_atom": 4.11, "band_gap_eV": 0.0, "states_at_fermi_level_per_eV_per_atom": 0.28, "unenhanced_sommerfeld_coefficient_mJ_per_K2_per_mol_of_atoms": 0.67, "density_g_per_cm3": 12.25, "volume_Å3_per_atom": 18.57, "magnetic_order": "none", "formation_energy_with_spin_orbit_eV_per_atom": -0.561, "band_gap_with_spin_orbit_eV": 0.0, "states_at_fermi_level_with_spin_orbit_per_eV_per_atom": 0.29, "dimensions_of_bonding": 3, "is_polar": false, "nearest_neighbours_Å": {"Pt–Zn": 2.67, "Pt–In": 2.76}, "neighbours": {"Pt": "3 Zn at 2.67 Å, 5 In (3 at 2.76, 1 at 2.77 and 1 at 2.81 Å) and 3 Pt at 3.06 Å", "Zn": "6 Pt at 2.67 Å and 6 In at 3.20 Å", "In": "5 Pt (3 at 2.76, 1 at 2.77 and 1 at 2.81 Å), 3 In at 3.04 Å and 3 Zn at 3.20 Å"}, "lowest_mixture_of_other_formulas": [{"formula": "PtIn2", "space_group": "Fm-3m", "share_of_atoms": 0.6, "formation_energy_eV_per_atom": -0.608, "structure_is_from": "the Materials Project"}, {"formula": "PtZn", "space_group": "P4/mmm", "share_of_atoms": 0.4, "formation_energy_eV_per_atom": -0.632, "structure_is_from": "the Materials Project"}], "energy_above_that_mixture_meV_per_atom": 30}, "notes_on_the_results": {"notes": ["The relaxed crystal is itself among the listed phases, one from Alexandria.", "No lower state came from starting with parallel spins."]}, "run_times": {"relaxation_and_ground_state": ["The learned potential PET-MAD, first guess at the structure, which DFT may not use (5 atoms): 13 s on 4 vCPUs (AMD EPYC).", "Our DFT code, r²SCAN single point, 5 runs (5 atoms): from 7 s (108 k-points, spin-polarised) to 10 s (972 k-points) on 4 vCPUs (AMD EPYC), summing to 42 s.", "Our DFT code, r²SCAN relaxation (5 atoms, 525 k-points, 5 steps): 15 s on 4 vCPUs (AMD EPYC).", "Our DFT code, r²SCAN single point with band energies (5 atoms, 486 k-points, bands at 231 k-points): 14 s on 4 vCPUs (AMD EPYC).", "Our DFT code, r²SCAN single point with density of states (5 atoms, 243 k-points, 1,944-point k-mesh for the density of states): 11 s on 4 vCPUs (AMD EPYC).", "Our DFT code, r²SCAN+SOC single point with density of states (5 atoms, 243 k-points, 1,944-point k-mesh for the density of states): 12 s on 16 vCPUs (AMD EPYC).", "Together these used 9.5 vCPU-minutes."]}}